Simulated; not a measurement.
{"series": "The inversion domain boundary of the type IDB* on (1 0 -1 0) in wurtzite GaN, by normal strain", "what_changes": "the normal strain", "about": "These values are gathered from the members' own records, and the series may have further members that aren't given here. A pair of members is compared in the methods that have both. The methods disagree on it if two put it in opposite orders, each by more than any stated margin, and it's otherwise too close to tell if one is within that margin. Signs are counted likewise. A percentage is null where the mean size is within the margin. Agreement between methods doesn't show that they're right.", "quantities": [{"quantity": "the fault's energy, in mJ/m²", "methods_and_checks": [{"for": ["−3% of normal strain", "+3% of normal strain"], "about": "r²SCAN relaxed a member in the DFT code, with plane waves and PAW, and any other functional is a single point on that structure, scaled to its own volume but for HSE06 and TASK. The strain lies along the normal, with the plane's lattice held, and the crystal free to shear. Every functional's energy is at r²SCAN's constant normal stress, and counts the work done against that, which is most of the strain's effect, so their agreement on it says little. Boundaries of this sort haven't been checked against measurements. The effect of strain or of carriers hasn't been checked against measurements."}, {"for": ["none"], "about": "r²SCAN relaxed a member in the DFT code, with plane waves and PAW, and any other functional is a single point on that structure, scaled to its own volume but for HSE06 and TASK. Boundaries of this sort haven't been checked against measurements."}], "members": [{"member": "−3% of normal strain", "r2SCAN": 370.0, "HSE06": 354.0, "PBEsol": 370.0, "LDA": 401.0}, {"member": "none", "r2SCAN": 323.0, "HSE06": 308.0, "PBEsol": 321.0, "LDA": 351.0}, {"member": "+3% of normal strain", "r2SCAN": 273.0, "HSE06": 259.0, "PBEsol": 268.0, "LDA": 297.0}], "agreement": {"margin": 2.0, "all methods": {"on_each_member's_sign": {"agree": 3, "disagree": 0}, "on_each_pair's_order": {"agree": 3, "disagree": 0}}, "HSE06 against r2SCAN": {"on_each_member's_sign": {"agree": 3, "disagree": 0}, "on_each_pair's_order": {"agree": 3, "disagree": 0}, "mean_difference": -15.0, "mean_absolute_difference_as_percent_of_the_mean_size": 4.7, "mean_absolute_difference_in_changes_between_members_as_percent_of_their_mean_size": 2.1}, "PBEsol against r2SCAN": {"on_each_member's_sign": {"agree": 3, "disagree": 0}, "on_each_pair's_order": {"agree": 3, "disagree": 0}, "mean_difference": -2.33, "mean_absolute_difference_as_percent_of_the_mean_size": 0.7, "mean_absolute_difference_in_changes_between_members_as_percent_of_their_mean_size": 5.2}, "LDA against r2SCAN": {"on_each_member's_sign": {"agree": 3, "disagree": 0}, "on_each_pair's_order": {"agree": 3, "disagree": 0}, "mean_difference": 27.7, "mean_absolute_difference_as_percent_of_the_mean_size": 8.6, "mean_absolute_difference_in_changes_between_members_as_percent_of_their_mean_size": 7.2}}}, {"quantity": "the narrowing of the gap in the repeated cell, in eV", "methods_and_checks": [{"for": ["−3% of normal strain", "+3% of normal strain"], "about": "Repeating the fault confines an edge that it doesn't bind, which lessens a narrowing or makes it negative. A lone fault has no such part. r²SCAN relaxed a member in the DFT code, with plane waves and PAW, and any other functional is a single point on that structure, scaled to its own volume but for HSE06 and TASK. Against 12 measured falls of an exciton's energy at stacking faults, HSE06's narrowing had a median error of 23% (0.03 eV). It was within 15% for six of seven faults in 4H-SiC and 78% too large for the (4,1) fault, and 31 to 52% too small in GaN, ZnO and GaAs. Other boundaries' levels weren't checked. Cells half as long again moved five narrowings by 0.02 eV (14%) on average, and more than doubled 3C-SiC's, which is polar. The effect of strain or of carriers hasn't been checked against measurements."}, {"for": ["none"], "about": "Repeating the fault confines an edge that it doesn't bind, which lessens a narrowing or makes it negative. A lone fault has no such part. r²SCAN relaxed a member in the DFT code, with plane waves and PAW, and any other functional is a single point on that structure, scaled to its own volume but for HSE06 and TASK. Against 12 measured falls of an exciton's energy at stacking faults, HSE06's narrowing had a median error of 23% (0.03 eV). It was within 15% for six of seven faults in 4H-SiC and 78% too large for the (4,1) fault, and 31 to 52% too small in GaN, ZnO and GaAs. Other boundaries' levels weren't checked. Cells half as long again moved five narrowings by 0.02 eV (14%) on average, and more than doubled 3C-SiC's, which is polar."}], "members": [{"member": "−3% of normal strain", "HSE06": -0.025, "r2SCAN": -0.024, "TASK": -0.026}, {"member": "none", "HSE06": -0.001, "r2SCAN": 0.001, "TASK": 0.007}, {"member": "+3% of normal strain", "HSE06": -0.014, "r2SCAN": -0.014, "TASK": -0.017}], "agreement": {"margin": 0.01, "all methods": {"on_each_member's_sign": {"agree": 2, "disagree": 0, "too_close_to_tell": 1}, "on_each_pair's_order": {"agree": 2, "disagree": 0, "too_close_to_tell": 1}}, "r2SCAN against HSE06": {"on_each_member's_sign": {"agree": 2, "disagree": 0, "too_close_to_tell": 1}, "on_each_pair's_order": {"agree": 2, "disagree": 0, "too_close_to_tell": 1}, "mean_difference": 0.001, "mean_absolute_difference_as_percent_of_the_mean_size": 7.5, "mean_absolute_difference_in_changes_between_members_as_percent_of_their_mean_size": 8.3}, "TASK against HSE06": {"on_each_member's_sign": {"agree": 2, "disagree": 0, "too_close_to_tell": 1}, "on_each_pair's_order": {"agree": 2, "disagree": 0, "too_close_to_tell": 1}, "mean_difference": 0.00133, "mean_absolute_difference_as_percent_of_the_mean_size": 30.0, "mean_absolute_difference_in_changes_between_members_as_percent_of_their_mean_size": 45.8}}}]}